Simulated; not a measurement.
{"material": "amorphous Mg₂Y₂O₅ on Ge", "family": "amorphous insulators on silicon, germanium and other cubic channels", "design": {"channel": "Ge", "host": "Y", "guest": "Mg", "share": 0.5, "nitrogen": 0}, "what": "one cell of amorphous Mg₂Y₂O₅", "formula": "Mg24Y24O60", "method": "Quenched from the melt with the learned potential PET-MAD, which also gave the vibrations, and relaxed with its cell in r²SCAN (our DFT code). The gap with vibrations is from one snapshot, so its difference from the gap at rest is noisy. A gap is at Γ. It passes over one filled level for every 20 anions, and up to as many empty ones that are spread over fewer than ten atoms. The optical permittivity is from r²SCAN in VASP.", "check_against_measurements": {"summary": "This method failed its check, against internal photoemission from one group on 12 channels and photoemission from seven groups on silicon. Between channels, a change in the insulator's conduction edge over the channel's valence edge was 0.68 eV off (root mean square), where 0.5 was allowed and predicting no change gives 0.70. A change of insulator was 0.69 eV off for electrons, against 0.64, and 0.87 for holes, against 0.92. Without silica, both were about twice as far off as predicting no change. Against internal photoemission, the conduction edges of insulators other than silica lay 0.5 eV too low on silicon, on average, and 0.5 eV too high on germanium. Barriers for holes were 0.7 eV too high on average, and Al₂O₃'s and HfO₂'s on silicon 0.9 to 2.3 eV too high. Nine of the alloy channels weren't compared, SiGe among them. The channel's gap, which the barrier for electrons subtracts, is unchecked, as are the density, the permittivity and the bonds.", "properties": {}}, "caveats": ["By our own rule, a cell is partly crystallised if its cations' strongest Bragg peak is over half a perfect crystal's. Glassy ones have 0.15 to 0.4 of it, and some lie between.", "The hybrid's gaps of these glasses can miss those of real films by about 2 eV either way. Silica's is 9.9 eV against a measured 8.9 (Afanas'ev and Stesmans, 2000)."], "quench_ps": 13.8, "partly_crystallised": false, "density_g_cm3": 4.121, "optical_permittivity_zz": 3.392, "gap_ev": {"r2scan": 3.631, "hse06": 4.584, "dielectric_dependent_pbe0": 5.715, "dielectric_dependent_pbe0_with_vibrations": 5.48}, "cations": {"Mg": {"anions_around": 4.583, "median_bond_angstrom": 2.028}, "Y": {"anions_around": 6.042, "median_bond_angstrom": 2.267}}, "largest_force_left_ev_angstrom": 0.029, "structure_from_learned_potential": {"lattice_angstrom": [[11.411, 0.0, 0.0], [0.0, 11.411, 0.0], [0.0, 0.0, 11.411]], "sites_fractional": [["Y", 0.245, 0.7898, 0.4458], ["Mg", 0.5764, 0.0781, 0.6087], ["Y", 0.1818, 0.6313, 0.7082], ["O", 0.3528, 0.0394, 0.2056], ["Mg", 0.7883, 0.3312, 0.0611], ["O", 0.283, 0.0102, 0.961], ["Mg", 0.6158, 0.604, 0.7469], ["Y", 0.1615, 0.8754, 0.8851], ["O", 0.7831, 0.3657, 0.2291], ["O", 0.1309, 0.384, 0.3261], ["O", 0.306, 0.7665, 0.7983], ["Y", 0.9176, 0.1598, 0.8715], ["O", 0.5799, 0.6729, 0.5915], ["O", 0.4318, 0.8383, 0.4719], ["O", 0.0645, 0.7089, 0.4722], ["O", 0.7775, 0.0517, 0.9605], ["Y", 0.9, 0.7477, 0.8097], ["Y", 0.4629, 0.7119, 0.2126], ["Mg", 0.711, 0.7998, 0.6319], ["Y", 0.9681, 0.452, 0.1911], ["Mg", 0.2074, 0.3975, 0.4942], ["Mg", 0.7076, 0.3468, 0.6119], ["O", 0.582, 0.1433, 0.2812], ["O", 0.7648, 0.297, 0.8857], ["Y", 0.8982, 0.9262, 0.0556], ["O", 0.3508, 0.9979, 0.6829], ["O", 0.2771, 0.2768, 0.0618], ["Mg", 0.5815, 0.7601, 0.4376], ["Mg", 0.0778, 0.2223, 0.3842], ["O", 0.9578, 0.1405, 0.6895], ["O", 0.8507, 0.4996, 0.0332], ["O", 0.9071, 0.912, 0.4473], ["O", 0.7707, 0.5937, 0.8221], ["O", 0.7704, 0.8137, 0.9654], ["O", 0.2421, 0.9818, 0.4346], ["Y", 0.7481, 0.2271, 0.3519], ["O", 0.4326, 0.3557, 0.2461], ["Mg", 0.6466, 0.1571, 0.9322], ["O", 0.4433, 0.1409, 0.506], ["Mg", 0.6887, 0.9285, 0.8508], ["Y", 0.9397, 0.732, 0.3272], ["O", 0.5539, 0.5477, 0.9229], ["O", 0.2823, 0.7959, 0.2594], ["Y", 0.698, 0.5371, 0.327], ["O", 0.653, 0.9317, 0.52], ["Y", 0.4507, 0.9978, 0.3716], ["Mg", 0.2749, 0.0985, 0.5591], ["O", 0.5337, 0.0577, 0.0304], ["O", 0.9159, 0.1604, 0.4097], ["O", 0.579, 0.4227, 0.7081], ["O", 0.4748, 0.7909, 0.0417], ["Mg", 0.5197, 0.4609, 0.0969], ["Y", 0.8995, 0.4497, 0.8422], ["O", 0.6217, 0.5817, 0.1608], ["O", 0.0982, 0.1133, 0.2544], ["O", 0.1629, 0.2342, 0.534], ["O", 0.0274, 0.6406, 0.1793], ["O", 0.1068, 0.4718, 0.6073], ["O", 0.6566, 0.3833, 0.4437], ["O", 0.9548, 0.2605, 0.0665], ["Y", 0.7085, 0.6402, 0.0027], ["Mg", 0.6409, 0.0041, 0.1632], ["Y", 0.4339, 0.818, 0.6687], ["O", 0.8955, 0.5382, 0.3584], ["Mg", 0.0666, 0.6256, 0.0016], ["Mg", 0.6154, 0.3935, 0.8727], ["Mg", 0.0365, 0.2908, 0.6529], ["O", 0.003, 0.7923, 0.9677], ["O", 0.0469, 0.3122, 0.8286], ["O", 0.5871, 0.0801, 0.7846], ["O", 0.126, 0.4648, 0.0533], ["O", 0.378, 0.5597, 0.1137], ["O", 0.3157, 0.6688, 0.5764], ["Mg", 0.9576, 0.0174, 0.3132], ["Y", 0.4837, 0.3079, 0.4232], ["Mg", 0.9779, 0.8183, 0.5763], ["Y", 0.3976, 0.0953, 0.8331], ["O", 0.7454, 0.7291, 0.363], ["O", 0.2132, 0.7279, 0.0091], ["O", 0.578, 0.309, 0.0234], ["Y", 0.2596, 0.4307, 0.1861], ["O", 0.0321, 0.5858, 0.835], ["O", 0.595, 0.798, 0.7757], ["O", 0.5745, 0.8809, 0.2736], ["O", 0.0338, 0.0337, 0.9619], ["O", 0.7019, 0.1821, 0.5527], ["Mg", 0.4045, 0.4005, 0.707], ["Mg", 0.4025, 0.9428, 0.0639], ["Mg", 0.1474, 0.7631, 0.1598], ["Y", 0.381, 0.6585, 0.9393], ["O", 0.0728, 0.8073, 0.7186], ["O", 0.5141, 0.6118, 0.3693], ["O", 0.8177, 0.9114, 0.7204], ["O", 0.8598, 0.6985, 0.6158], ["O", 0.8031, 0.9908, 0.2276], ["O", 0.3762, 0.4205, 0.5327], ["Mg", 0.7373, 0.9017, 0.3644], ["Mg", 0.45, 0.5791, 0.521], ["O", 0.043, 0.8855, 0.2251], ["O", 0.3074, 0.5143, 0.8071], ["Mg", 0.2026, 0.9782, 0.2688], ["Y", 0.8437, 0.053, 0.578], ["Y", 0.9419, 0.5428, 0.5432], ["Y", 0.21, 0.3759, 0.8957], ["Y", 0.1172, 0.161, 0.0774], ["Y", 0.4479, 0.1977, 0.1351], ["O", 0.3417, 0.2688, 0.7944], ["O", 0.8704, 0.3972, 0.647]]}, "structure_after_r2scan": {"lattice_angstrom": [[11.325, 0.207, 0.114], [0.207, 11.373, -0.133], [0.114, -0.133, 11.51]], "sites_fractional": [["Y", 0.2441, 0.7913, 0.4525], ["Mg", 0.5612, 0.0767, 0.6085], ["Y", 0.183, 0.6296, 0.7079], ["O", 0.3475, 0.0362, 0.2022], ["Mg", 0.8024, 0.3371, 0.0568], ["O", 0.2842, 0.0096, 0.9613], ["Mg", 0.6184, 0.6, 0.7455], ["Y", 0.1603, 0.8734, 0.8885], ["O", 0.7886, 0.3599, 0.2239], ["O", 0.1357, 0.3802, 0.3264], ["O", 0.3101, 0.7662, 0.801], ["Y", 0.9246, 0.1611, 0.8747], ["O", 0.5812, 0.6702, 0.5934], ["O", 0.4304, 0.8385, 0.4715], ["O", 0.0654, 0.7099, 0.4734], ["O", 0.783, 0.0606, 0.9658], ["Y", 0.8986, 0.7503, 0.814], ["Y", 0.4647, 0.7093, 0.2156], ["Mg", 0.7108, 0.801, 0.6358], ["Y", 0.9723, 0.4532, 0.1857], ["Mg", 0.2105, 0.3929, 0.4947], ["Mg", 0.7073, 0.3467, 0.6018], ["O", 0.5752, 0.1452, 0.2789], ["O", 0.767, 0.303, 0.8899], ["Y", 0.898, 0.9318, 0.0602], ["O", 0.3698, 0.0061, 0.6794], ["O", 0.2768, 0.275, 0.0599], ["Mg", 0.5839, 0.7578, 0.4419], ["Mg", 0.0782, 0.2216, 0.3843], ["O", 0.95, 0.1395, 0.6901], ["O", 0.8544, 0.5051, 0.0327], ["O", 0.9016, 0.9127, 0.4512], ["O", 0.77, 0.6028, 0.8248], ["O", 0.766, 0.8244, 0.9714], ["O", 0.2364, 0.9841, 0.4377], ["Y", 0.7534, 0.2192, 0.3412], ["O", 0.4333, 0.3577, 0.2435], ["Mg", 0.6482, 0.1615, 0.9352], ["O", 0.4349, 0.1422, 0.4986], ["Mg", 0.6879, 0.9352, 0.8524], ["Y", 0.9416, 0.7309, 0.3315], ["O", 0.5535, 0.5491, 0.9162], ["O", 0.2822, 0.7947, 0.2657], ["Y", 0.7026, 0.5339, 0.3217], ["O", 0.6474, 0.9274, 0.5243], ["Y", 0.4431, 0.9952, 0.3693], ["Mg", 0.2746, 0.1018, 0.5617], ["O", 0.5366, 0.0519, 0.0282], ["O", 0.9162, 0.1628, 0.4182], ["O", 0.58, 0.4211, 0.7059], ["O", 0.484, 0.78, 0.0423], ["Mg", 0.5185, 0.4548, 0.1043], ["Y", 0.8973, 0.4543, 0.8385], ["O", 0.6229, 0.5759, 0.1575], ["O", 0.0936, 0.1104, 0.2536], ["O", 0.1588, 0.2343, 0.534], ["O", 0.0331, 0.6393, 0.1828], ["O", 0.1092, 0.4768, 0.6059], ["O", 0.6606, 0.3838, 0.4356], ["O", 0.9697, 0.2625, 0.0587], ["Y", 0.6916, 0.654, 0.0001], ["Mg", 0.6391, 0.0049, 0.1656], ["Y", 0.4363, 0.8169, 0.6694], ["O", 0.8989, 0.5366, 0.3558], ["Mg", 0.0632, 0.6284, 0.0032], ["Mg", 0.6092, 0.3899, 0.8702], ["Mg", 0.0284, 0.286, 0.6491], ["O", 0.9995, 0.794, 0.9688], ["O", 0.0455, 0.3126, 0.8204], ["O", 0.5929, 0.0878, 0.7858], ["O", 0.1291, 0.4685, 0.051], ["O", 0.3766, 0.561, 0.1166], ["O", 0.3186, 0.6698, 0.5778], ["Mg", 0.9577, 0.0164, 0.3214], ["Y", 0.4913, 0.3006, 0.4166], ["Mg", 0.9727, 0.8196, 0.5828], ["Y", 0.4023, 0.0969, 0.8379], ["O", 0.7459, 0.7303, 0.3595], ["O", 0.2119, 0.7317, 0.0122], ["O", 0.5614, 0.3049, 0.0145], ["Y", 0.2582, 0.4328, 0.1848], ["O", 0.0331, 0.5856, 0.8369], ["O", 0.596, 0.8056, 0.7765], ["O", 0.5751, 0.8823, 0.2702], ["O", 0.0369, 0.0297, 0.9635], ["O", 0.6859, 0.1812, 0.5429], ["Mg", 0.4045, 0.3968, 0.7037], ["Mg", 0.4072, 0.9374, 0.0599], ["Mg", 0.1514, 0.7585, 0.1661], ["Y", 0.3782, 0.653, 0.9407], ["O", 0.0734, 0.8062, 0.7208], ["O", 0.5181, 0.6115, 0.3699], ["O", 0.8196, 0.9122, 0.7194], ["O", 0.8602, 0.6963, 0.6184], ["O", 0.7989, 0.0062, 0.2383], ["O", 0.3798, 0.4169, 0.531], ["Mg", 0.7328, 0.9042, 0.3672], ["Mg", 0.4547, 0.5738, 0.5204], ["O", 0.0401, 0.883, 0.2293], ["O", 0.3059, 0.5117, 0.8085], ["Mg", 0.2, 0.9732, 0.2724], ["Y", 0.8332, 0.0564, 0.5813], ["Y", 0.9434, 0.5407, 0.5397], ["Y", 0.2044, 0.3756, 0.8934], ["Y", 0.1302, 0.1494, 0.078], ["Y", 0.4441, 0.1953, 0.1344], ["O", 0.3419, 0.2664, 0.7903], ["O", 0.869, 0.3975, 0.6413]]}, "run_times": ["r²SCAN and HSE06 on the channel's crystal in our DFT code (8 atoms): 44 s on 16 vCPUs (Intel Xeon).", "melt, quench and vibrations of the glass with PET-MAD, 6 runs (108 atoms): 1,428 to 1,977 s each on 4 vCPUs (AMD EPYC).", "r²SCAN relaxation of the glass in our DFT code, 6 runs (108 atoms): 84 to 479 s each on 16 vCPUs (AMD EPYC, Intel Xeon).", "levels of the glass in our DFT code, once with HSE06 and twice with dielectric-dependent PBE0, 6 runs (108 atoms): 195 to 563 s each on 16 vCPUs (AMD EPYC, Intel Xeon).", "melt and quench of the insulator on the channel with PET-MAD, 10 runs (239 atoms): 524 to 2,145 s each on 16 vCPUs (AMD EPYC, Intel Xeon).", "r²SCAN relaxation of the stack in our DFT code, 10 runs (239 atoms): 228 to 944 s each on 16 vCPUs (AMD EPYC, Intel Xeon)."]}